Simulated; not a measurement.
{"formula": "La7Ru2Ga2", "space_group": "Imm2", "property": "plasma frequency and Fermi velocity", "method": {"name": "r²SCAN", "program": "The DFT code and BoltzTraP2 26.3.1", "known_error": "In our tests on 28 metals, its plasma frequencies missed the measured ones by 13% in the median and were mostly too high, most of all in the magnets Fe and FeSn, at 1.7 and 2.6 times the measured."}, "notes": ["BoltzTraP2 interpolated the bands from 818 irreducible k-points. The sums over the Fermi surface are at 300 K, without spin–orbit coupling. The plasma frequency is Drude's, unscreened. All electrons are taken to have one mean free path λ, which isn't calculated. Correlations that make electrons heavier are left out."], "values": {"plasma_frequency_eV": 1.46, "rms_fermi_velocity_1e5_m_per_s": 2.14, "resistivity_times_mean_free_path_1e-16_ohm_m2": 53.4, "lowest_plasma_frequency_eV": 1.04, "highest_plasma_frequency_eV": 1.75, "resistivity_times_mean_free_path_along_best_axis_1e-16_ohm_m2": 40.1, "resistivity_times_mean_free_path_along_worst_axis_1e-16_ohm_m2": 93.7}, "structure": {"cell": {"a": 4.577, "b": 14.702, "c": 9.44}, "sites": [["La", "2a", 0, 0, 0], ["La", "4d", 0, 0.1031, 0.4039], ["La", "4d", 0, 0.3219, 0.647], ["La", "4d", 0, 0.3772, 0.2217], ["Ru", "2a", 0, 0, 0.6752], ["Ru", "2b", 0, 0.5, 0.6986], ["Ga", "4d", 0, 0.2342, 0.9475]], "relaxed_in": "r²SCAN", "starting_structure": "a calculated one from the Alexandria database"}, "ground_state": {"method": "r²SCAN", "program": "dft", "energy_above_hull_meV_per_atom": 65, "magnetic_order": "none"}, "notes_on_the_results": {"notes": ["The plasma frequency is 1.75 eV along a, 1.51 along b and 1.04 along c, with a root mean square of 1.46. On their own k-mesh, these sums have 0.52 states per eV and atom at the Fermi level.", "The resistivity times λ is 40.1 × 10⁻¹⁶ Ω m² along a, 48.6 along b and 93.7 along c, with a harmonic mean of 53.4."]}, "run_times": {"this_property": ["r²SCAN single point with band energies, 7 runs (11 atoms, 135 k-points): from 18 s (bands at 54 k-points) to 88 s (bands at 818 k-points) on 16 vCPUs (AMD EPYC), summing to 6.3 min.", "BoltzTraP2, band interpolation and Boltzmann transport, 4 runs (11 atoms, 7 bands): from 4 s (54 irreducible k-points) to 5 s (818 irreducible k-points) on 4 vCPUs (AMD EPYC), summing to 17 s.", "Together these used 1.7 vCPU-hours."]}}